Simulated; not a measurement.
{"formula": "Ca3Zn2Sn4", "space_group": "C2/m", "property": "Mössbauer parameters", "of": {"nucleus": "119Sn"}, "method": {"name": "r²SCAN", "program": "dft", "known_error": "In our tests its isomer shifts missed 27 measured ones by 0.12 mm/s on average, and its splittings were typically a quarter off, and too large for tin(II)."}, "notes": ["The parameters are for atoms at rest. Velocities are for the γ ray of 23.87 keV. The splitting has the sign of eQVzz, for the excited level's tabulated quadrupole moment Q of −132 mb (Stone, IAEA, INDC(NDS)-0833, 2021). A site's number counts its element's sites in the structure's order.", "The isomer shift is against CaSnO₃ or SnO₂, from the density at the nucleus by a straight line that is fitted to the measured shifts of 27 sites. How well it ranks similar crystals hasn't been tested.", "Spin–orbit coupling is left out, which can move the gradients at and beside Sn. In our tests it moved some heavy elements' by next to nothing, and Bi's in Bi₂Se₃ by over half."], "structure": {"cell": {"a": 12.044, "b": 4.501, "c": 8.779, "beta": 103.82}, "sites": [["Ca", "2a", 0, 0, 0], ["Ca", "4i", 0.3809, 0, 0.3026], ["Zn", "4i", 0.2925, 0, 0.6142], ["Sn", "4i", 0.0789, 0, 0.3886], ["Sn", "4i", 0.2979, 0, 0.9261]], "relaxed_in": "r²SCAN", "starting_structure": "a calculated one from the Alexandria database"}, "values": {"sites": {"Sn1": {"isomer_shift_mm_per_s": 1.96, "quadrupole_splitting_mm_per_s": -1.27, "Vzz_1e21_V_per_m2": 15.3, "asymmetry": 0.18, "Vzz_axis": "towards a neighbouring Sn"}, "Sn2": {"isomer_shift_mm_per_s": 2.06, "quadrupole_splitting_mm_per_s": 1.54, "Vzz_1e21_V_per_m2": -18.5, "asymmetry": 0.07, "Vzz_axis": "at 54° to its shortest bond (to Zn)"}}, "mean_isomer_shift_mm_per_s": 2.01}, "ground_state": {"method": "r²SCAN", "program": "dft", "energy_above_hull_meV_per_atom": 36, "magnetic_order": "none"}, "notes_on_the_results": {"notes": ["By Löwdin's projections, Sn1's valence shell holds 1.54 s and 3.49 p electrons, of which the p orbital along the axis of Vzz holds 0.96 electrons, and the two across it 1.27 each on average; Sn2's valence shell holds 1.49 s and 3.15 p electrons, of which the p orbital along the axis of Vzz holds 1.28 electrons, and the two across it 0.94 each on average. These counts move charge from anions to cations, so they compare only between sites with like neighbours, and to about 0.03 electron. In our tests such counts followed large changes of a gradient, but not always those of about 10%. In a few test crystals an s electron was worth about +3.6 mm/s of shift, and a p electron −0.4."]}, "run_times": {"this_property": ["r²SCAN single point with electric field gradients, 2 runs (9 atoms): 16 s (800 k-points) and 33 s (1,728 k-points) on 16 vCPUs (AMD EPYC).", "r²SCAN single point (9 atoms, 400 k-points): 15 s on 16 vCPUs (AMD EPYC).", "Together these used 17 vCPU-minutes."]}}